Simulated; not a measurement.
{"formula": "InAs", "space_group": "F-43m", "property": "the electronic and static permittivities, Born charges and optical vibrations at Γ", "method": {"name": "the dielectric response, starting from the crystal as relaxed in HSEsol", "program": "our DFT code", "run_in": "HSEsol", "as_run": ["Our DFT code calculated the response to a field and the vibrations at Γ by perturbation theory in HSEsol, for the relaxed crystal."], "by_quantity": ["birefringence: HSEsol, of the electrons alone, at long wavelengths; in size", "refractive index: HSEsol, of the electrons alone, at long wavelengths"], "in_general": "Perturbation theory gives the electronic permittivity and, except in most magnets, the Born charges. Where it can't take the ground state's functional, another stands in. Harmonic vibrations give the ions' part. Against measurements, r²SCAN's electronic permittivity was typically 5% off (HSE06's 2%), at worst 31% high or 66% low, and the top frequency 3%. Across 120 crystals, r²SCAN's static permittivity was typically 4% off below 20, and 21% above. Our DFT code gives the electrons' response and force constants. A repeat uses VASP. Our own scripts take slopes where runs give only forces or Berry phases, impose symmetry and sum rules, find the modes, and apply Gonze and Lee's formulas."}, "notes": ["Our DFT code calculated the response to a field and the vibrations at Γ by perturbation theory in HSEsol, for the relaxed crystal."], "structure": {"cell": {"a": 6.048}, "sites": [["In", "4a", 0, 0, 0], ["As", "4c", 0.25, 0.25, 0.25]], "relaxed_in": "HSEsol", "starting_structure": "a measured one from the Crystallography Open Database"}, "values": {"electronic_permittivity": 12.09, "static_permittivity": 14.7, "refractive_index": 3.477, "birefringence": 0, "lowest_optical_vibration_at_Γ_in_cm⁻¹": 219, "highest_vibration_at_Γ_without_the_longitudinal_shift_in_cm⁻¹": 219, "highest_vibration_at_Γ_with_the_longitudinal_shift_in_cm⁻¹": 242}, "notes_on_the_results": {"notes": ["Electronic permittivity ε∞, with the ions held: 12.09. Well below the gap and above the vibrations, the mean gives a refractive index of 3.477.", "Born charges in e, as means over directions: In +2.53, As −2.53.", "Static permittivity, with the ions free and the cell held: 14.7. The ions' part comes from the vibration at 219 cm⁻¹, whose kinetic energy is 61% As and 39% In.", "Optical vibrations at Γ, without the longitudinal shift, in cm⁻¹: 219* (×3). Those marked * are infrared-active. With the field that a long polar wave brings, the highest frequency in any direction is 242 cm⁻¹."]}, "run_times": {"this_calculation": ["Our DFT code, HSEsol DFPT Γ-point phonons with their ground state (2 atoms, 9×9×9 k-mesh): 74 s on 32 vCPUs (Intel Xeon).", "Our DFT code, HSEsol single point (2 atoms, 5×5×5 k-mesh): 4 s on 16 vCPUs (Intel Xeon).", "Our DFT code, HSEsol DFPT permittivity and Born charges with their ground state (2 atoms, 5×5×5 k-mesh, 8×8×8 non-uniform k-mesh for the field's response in a reduced basis, 3×3×3 k-mesh for the exact exchange in that response): 38 s on 16 vCPUs (Intel Xeon).", "Together these used 51 vCPU-minutes."]}}